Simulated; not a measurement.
{"formula": "Cs2Rb3KF6", "space_group": "C2/m", "property": "band gap", "method": {"name": "HSE06, without phonons or spin–orbit coupling, but for the values that name the coupling", "program": "dft"}, "notes": ["Coordinates of k are in the reciprocal axes of the conventional cell."], "structure": {"cell": {"a": 17.628, "b": 4.041, "c": 8.115, "beta": 103.15}, "sites": [["Cs", "4i", 0.3344, 0, 0.1704], ["Rb", "2a", 0, 0, 0], ["Rb", "4i", 0.3348, 0, 0.6631], ["K", "2c", 0, 0, 0.5], ["F", "4i", 0.1602, 0, 0.5682], ["F", "4i", 0.1609, 0, 0.095], ["F", "4i", 0.4966, 0, 0.7363]], "relaxed_in": "r²SCAN", "starting_structure": "a calculated one from the Alexandria database"}, "values": {"band_gap_eV": 7.44, "gap_type": "indirect", "valence_top_at": "zone-boundary point k = (0.5, 0.5, 0)", "conduction_bottom_at": "Γ", "least_direct_gap_eV": 7.61, "least_direct_gap_at": "Γ", "band_gap_with_spin_orbit_eV": 7.42}, "ground_state": {"method": "r²SCAN", "program": "dft", "energy_above_hull_meV_per_atom": 16, "band_gap_eV": 6.23, "magnetic_order": "none"}, "notes_on_the_results": {"notes": ["The gap with spin–orbit coupling is HSE06's, less the 0.02 eV that the coupling takes from the gap in r²SCAN on this structure."], "on_the_method": {"known_error": "In our tests on 19 halides to which it gave over 6 eV, HSE06 was 2 eV narrower than the measured gap on average."}}, "run_times": {"this_property": ["HSE06 single point with band energies (12 atoms, 25 k-points, bands at 6 k-points): 9 s on 16 vCPUs (AMD EPYC).", "r²SCAN+SOC single point with band energies (12 atoms, 36 k-points, with a search for the band edges over many further k-points): 15 s on 16 vCPUs (Intel Xeon).", "Together these used 6.4 vCPU-minutes.", "Of these, the runs added for a study of the band edges with spin–orbit coupling (methods run: r²SCAN+SOC) used 4.0 vCPU-minutes.", "A calculation may also rest on runs that weren't added for it."]}}